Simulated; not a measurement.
{"material": "amorphous SiO₂/largely crystalline HfO₂ with an oxide layer of 75% Pm and 25% Pb", "family": "dipole layers between amorphous silica and largely crystalline hafnia", "design": {"dopant": "Pm", "codopant": "Pb", "share": 25}, "added_cations_1e14_per_cm2": {"Pb": 1.81, "Pm": 5.44}, "method": "Learned potentials made this structure. NEP89 quenched the two films, and PET-MAD relaxed them, and then, with every mass set to 25 u, melted the middle of the stack at 5000 K, held it at 3200 K for 4.5 ps, cooled it to 1400 K in 9 ps and then to 100 K, and relaxed it. r²SCAN in our DFT code at 500 eV (PAW, Γ point, dipole correction) then relaxed it for up to 12 steps, towards 0.12 eV/Å. Atoms tagged 0 stayed where the potentials put them, and those tagged 2 moved as one body. The undoped stacks' and crystalline oxides' values were calculated beforehand in our DFT code, with the same PAW files. A threshold shift is the vacuum step of a blank, which is the same stack with a layer of HfO₂, less this stack's. The learned potential is poor for open 4f shells, so it melted La in place of Pm, and only the DFT relaxation tells the two apart. There Pm is trivalent, with its 4f electrons held in the core, so their levels are left out of the gap.", "check_against_measurements": "This method missed its check: for six elements, differences between mean shifts were 0.32 V off, where 0.25 was allowed and predicting no change gives 0.44. That supports a large change's direction, and not its size. The other quantities are unchecked. No measured shift was compared for Pb. No measured shift was compared for Pm.", "limits": "There is no silicon channel, gate metal or fixed charge, and the layer was put at the interface by hand. The potentials have no explicit long-range electrostatics. PET-MAD's energies favour large dipoles more than r²SCAN's do, so it probably exaggerates differences between layers. The slab's free faces can set its gap. The melt's height is fixed by an assumed volume for each oxide, which the added thickness mostly repeats.", "note": "This is one small glass. Its step scatters from glass to glass by 0.6 to 1.2 V, depending on the layer, so only the mean of many is a prediction. A state's shares are as our DFT code divides it among the atoms, and another division would give other shares.", "caution": "Some of these results are doubtful; see the notes after them.", "zero_of_the_shifts": "The blank only adds HfO₂ to HfO₂, which should shift nothing, yet its vacuum step lies 0.26 ± 0.05 V from that of the stack with no layer, for an unknown cause. So the zero of these shifts is unsure by about that much, and those from the blank were mostly more negative than the measured ones.", "threshold_shift_of_all_cells_V": {"mean": -0.621, "standard_error": 0.069, "cells": 128, "mean_from_the_stack_with_no_layer": -0.356}, "r2SCAN": {"vacuum_step_hafnia_less_silica_eV": -0.749, "slab_gap_eV": 3.884, "highest_filled_state_shares": {"Si": 0.0, "O": 0.77, "Hf": 0.04, "Pm": 0.02, "Pb": 0.17}, "lowest_empty_state_shares": {"Si": 0.02, "O": 0.48, "Hf": 0.09, "Pm": 0.22, "Pb": 0.19}, "threshold_shift_V": -1.183, "largest_force_left_eV_per_angstrom": 0.066, "dopants": {"Pb": {"effective_coordination_number": 4.97, "oxygen_bond_angstrom": 2.485, "share_of_its_oxygens_on_Si": 0.2, "share_of_its_oxygens_on_Hf": 0.7}, "Pm": {"effective_coordination_number": 5.7, "oxygen_bond_angstrom": 2.37, "share_of_its_oxygens_on_Si": 0.39, "share_of_its_oxygens_on_Hf": 0.61}}, "Si_O_Si_bridges": 44, "oxygens_on_one_Si": 9, "O_O_bonds": 0}, "structure_from_the_learned_potentials": {"cell_angstrom": [10.5, 10.5, 29.0], "elements": "Si O O O O Si Si O O O Si O Si O O Si Si O Si Si O O O O O O O Si O O Si O O O O O O O Si O Si Si O O Si O Si O O O O Si O O O O Si O O O Si O O Si O O Si O O Si Si Si O Hf Hf O O O O O O O O Hf O Hf O O O O O Hf O Hf O Hf O O O O O Hf Hf O O Hf Hf O O O O O Hf Hf O O O O Hf Hf O O O O Hf Hf O O O O Hf Hf O O Hf Hf O Hf Hf O O O Hf O Pm O Pm Pb Pm Pm O O O O O O O O Pm Pb Pm O O", "tags": "0000010110110111001010101011001011000011011001010110110111100001101001002212221211111122212121211221211122121112221111221221121112222221122122111111111111111111111", "positions_angstrom": [[2.89, 8.423, 5.588], [7.888, 6.806, 5.936], [8.286, 2.009, 6.914], [9.665, 8.575, 5.44], [4.387, 8.602, 5.013], [7.366, 3.847, 11.943], [6.776, 9.222, 8.469], [3.721, 2.971, 9.944], [2.609, 4.749, 13.283], [8.072, 8.752, 7.606], [2.629, 0.277, 11.06], [0.09, 5.403, 12.543], [1.938, 3.24, 6.655], [7.323, 0.088, 9.202], [9.11, 6.972, 14.244], [7.553, 4.838, 9.039], [1.843, 8.073, 8.129], [3.144, 2.26, 6.175], [10.08, 8.054, 15.071], [1.388, 6.0, 6.13], [5.782, 1.466, 10.561], [4.971, 0.527, 5.423], [3.456, 0.41, 9.658], [1.742, 9.541, 5.231], [8.052, 4.191, 10.462], [8.966, 5.626, 8.124], [6.444, 5.931, 9.451], [9.498, 5.445, 13.748], [0.643, 9.047, 7.588], [0.4, 2.81, 6.351], [0.044, 1.354, 10.007], [2.182, 4.626, 5.892], [6.317, 6.992, 12.022], [5.779, 4.109, 12.04], [7.006, 9.18, 5.178], [5.868, 2.868, 5.867], [1.496, 6.551, 7.661], [10.315, 5.756, 5.832], [2.879, 7.834, 10.99], [6.211, 8.395, 9.708], [8.16, 8.385, 6.011], [7.437, 0.757, 10.704], [7.39, 2.225, 12.28], [10.125, 0.452, 5.96], [8.85, 5.644, 6.501], [0.916, 2.666, 10.407], [0.329, 9.528, 6.05], [1.981, 8.143, 9.703], [4.987, 1.571, 7.926], [9.07, 1.3, 10.684], [2.103, 7.018, 12.143], [9.874, 1.693, 6.932], [1.004, 0.222, 10.749], [7.49, 10.179, 11.89], [2.157, 7.042, 5.153], [10.417, 9.202, 13.998], [5.857, 7.039, 10.497], [2.021, 4.903, 10.664], [1.076, 7.481, 15.435], [5.635, 9.435, 7.343], [4.702, 1.822, 6.334], [6.578, 3.609, 8.228], [3.113, 8.473, 7.205], [1.672, 5.414, 12.19], [8.172, 4.658, 13.153], [1.97, 3.516, 8.24], [2.178, 3.526, 9.828], [10.328, 1.296, 8.417], [8.047, 4.34, 6.037], [4.532, 1.632, 9.462], [7.188, 3.207, 6.759], [5.518, 9.542, 5.729], [3.459, 2.113, 22.16], [10.458, 0.642, 23.553], [3.959, 3.31, 16.071], [6.954, 2.112, 22.164], [5.204, 4.6, 23.93], [5.209, 7.041, 23.98], [9.474, 8.551, 16.543], [5.21, 9.849, 23.926], [8.506, 8.497, 20.105], [4.519, 2.343, 17.594], [7.753, 0.866, 19.282], [3.401, 10.018, 19.899], [2.037, 2.993, 16.176], [10.448, 4.893, 19.77], [10.455, 4.64, 21.972], [10.453, 7.364, 22.167], [10.464, 9.891, 21.968], [7.893, 10.127, 14.966], [1.711, 9.846, 23.924], [8.513, 7.321, 18.248], [3.456, 4.641, 21.974], [3.344, 6.908, 19.979], [10.456, 2.115, 22.166], [6.608, 4.976, 19.921], [1.939, 10.175, 16.467], [3.457, 7.361, 22.17], [8.704, 4.6, 23.928], [1.247, 3.22, 20.276], [6.961, 7.36, 22.161], [0.914, 1.379, 16.125], [8.274, 0.171, 16.858], [7.412, 6.246, 17.069], [1.711, 1.788, 23.976], [3.459, 0.642, 23.551], [5.062, 1.936, 12.701], [8.703, 7.044, 23.987], [7.099, 1.74, 16.905], [5.129, 0.431, 19.495], [9.023, 3.2, 20.379], [3.463, 9.886, 21.969], [6.957, 5.894, 23.557], [8.705, 3.23, 22.455], [8.479, 5.81, 19.724], [1.969, 8.458, 20.431], [5.511, 3.295, 20.339], [1.825, 5.778, 19.64], [6.956, 0.644, 23.555], [8.706, 8.48, 22.452], [5.092, 8.547, 20.405], [1.704, 4.596, 23.928], [8.711, 9.853, 23.92], [5.078, 6.076, 19.291], [6.09, 2.096, 18.757], [1.706, 8.477, 22.452], [3.04, 9.306, 11.708], [1.164, 0.959, 14.24], [10.136, 0.592, 17.862], [5.204, 1.793, 23.983], [5.206, 3.232, 22.455], [5.21, 8.478, 22.453], [1.7, 7.038, 23.982], [6.957, 9.89, 21.972], [10.452, 5.892, 23.558], [6.882, 9.685, 19.836], [10.251, 3.491, 18.186], [1.707, 3.23, 22.453], [3.454, 5.892, 23.56], [1.737, 0.519, 19.493], [8.705, 1.793, 23.982], [6.958, 4.638, 21.973], [10.442, 1.905, 19.627], [7.232, 9.08, 17.874], [6.445, 8.935, 13.582], [4.315, 5.236, 16.035], [8.397, 3.742, 16.619], [5.231, 7.155, 16.994], [0.936, 8.97, 18.184], [9.389, 0.721, 13.45], [4.454, 7.854, 14.375], [6.947, 3.907, 18.33], [4.206, 7.025, 10.576], [9.454, 1.693, 15.64], [4.838, 3.042, 14.323], [5.111, 0.264, 13.613], [10.003, 4.72, 15.1], [3.307, 8.371, 18.467], [2.467, 9.35, 14.36], [1.281, 5.449, 16.54], [4.689, 5.624, 13.583], [10.349, 6.507, 18.149], [3.192, 1.389, 12.065]]}, "structure_after_r2SCAN": {"cell_angstrom": [10.5, 10.5, 29.0], "elements": "Si O O O O Si Si O O O Si O Si O O Si Si O Si Si O O O O O O O Si O O Si O O O O O O O Si O Si Si O O Si O Si O O O O Si O O O O Si O O O Si O O Si O O Si O O Si Si Si O Hf Hf O O O O O O O O Hf O Hf O O O O O Hf O Hf O Hf O O O O O Hf Hf O O Hf Hf O O O O O Hf Hf O O O O Hf Hf O O O O Hf Hf O O O O Hf Hf O O Hf Hf O Hf Hf O O O Hf O Pm O Pm Pb Pm Pm O O O O O O O O Pm Pb Pm O O", "tags": "0000010110110111001010101011001011000011011001010110110111100001101001002212221211111122212121211221211122121112221111221221121112222221122122111111111111111111111", "positions_angstrom": [[2.89, 8.423, 5.588], [7.888, 6.806, 5.936], [8.286, 2.009, 6.914], [9.665, 8.575, 5.44], [4.387, 8.602, 5.013], [7.39, 3.646, 11.744], [6.776, 9.222, 8.469], [3.733, 2.883, 9.916], [2.738, 4.668, 13.183], [8.072, 8.752, 7.606], [2.619, 0.163, 11.031], [0.172, 5.151, 12.41], [1.938, 3.24, 6.655], [7.368, 0.072, 9.195], [9.143, 6.487, 14.159], [7.59, 4.813, 8.991], [1.843, 8.073, 8.129], [3.144, 2.26, 6.175], [10.186, 7.565, 14.82], [1.388, 6.0, 6.13], [5.669, 1.213, 10.516], [4.971, 0.527, 5.423], [3.354, 0.318, 9.572], [1.742, 9.541, 5.231], [8.141, 4.079, 10.34], [8.966, 5.626, 8.124], [6.495, 5.902, 9.415], [9.569, 5.019, 13.591], [0.643, 9.047, 7.588], [0.4, 2.81, 6.351], [0.092, 1.261, 10.002], [2.182, 4.626, 5.892], [6.326, 6.876, 11.964], [5.83, 3.972, 11.841], [7.006, 9.18, 5.178], [5.868, 2.868, 5.867], [1.496, 6.551, 7.661], [10.315, 5.756, 5.832], [2.904, 7.738, 10.938], [6.194, 8.37, 9.686], [8.16, 8.385, 6.011], [7.48, 0.666, 10.737], [7.359, 1.996, 11.969], [10.125, 0.452, 5.96], [8.85, 5.644, 6.501], [0.974, 2.566, 10.403], [0.329, 9.528, 6.05], [1.971, 8.097, 9.697], [4.987, 1.571, 7.926], [9.175, 1.101, 10.738], [2.102, 6.938, 12.089], [9.874, 1.693, 6.932], [1.01, 0.081, 10.715], [7.546, 9.967, 11.814], [2.157, 7.042, 5.153], [10.524, 8.628, 13.669], [5.868, 6.984, 10.443], [2.088, 4.852, 10.591], [1.193, 6.986, 15.149], [5.635, 9.435, 7.343], [4.702, 1.822, 6.334], [6.578, 3.609, 8.228], [3.113, 8.473, 7.205], [1.75, 5.308, 12.121], [8.234, 4.28, 12.997], [1.97, 3.516, 8.24], [2.207, 3.451, 9.812], [10.328, 1.296, 8.417], [8.047, 4.34, 6.037], [4.471, 1.508, 9.434], [7.188, 3.207, 6.759], [5.518, 9.542, 5.729], [3.652, 1.455, 21.695], [10.651, -0.015, 23.088], [4.109, 2.964, 15.845], [7.147, 1.455, 21.7], [5.396, 3.942, 23.465], [5.402, 6.384, 23.516], [9.691, 8.096, 16.305], [5.403, 9.192, 23.461], [8.68, 7.879, 19.715], [4.658, 1.789, 17.218], [7.937, 0.21, 18.75], [3.616, 9.369, 19.442], [2.245, 2.453, 15.704], [10.655, 4.276, 19.343], [10.648, 3.983, 21.508], [10.646, 6.706, 21.703], [10.657, 9.234, 21.504], [8.062, 9.515, 14.678], [1.904, 9.189, 23.459], [8.731, 6.706, 17.884], [3.649, 3.984, 21.509], [3.519, 6.239, 19.528], [10.649, 1.458, 21.702], [6.813, 4.356, 19.468], [2.115, 9.646, 16.128], [3.65, 6.704, 21.705], [8.897, 3.942, 23.463], [1.48, 2.579, 19.828], [7.154, 6.702, 21.696], [1.114, 0.842, 15.722], [8.472, -0.389, 16.574], [7.677, 5.59, 16.728], [1.904, 1.131, 23.511], [3.652, -0.015, 23.086], [5.059, 1.74, 12.551], [8.896, 6.387, 23.523], [7.268, 1.167, 16.457], [5.322, -0.176, 19.075], [9.223, 2.527, 19.922], [3.656, 9.229, 21.504], [7.15, 5.236, 23.092], [8.898, 2.572, 21.99], [8.71, 5.166, 19.331], [2.161, 7.793, 19.953], [5.699, 2.682, 19.888], [2.053, 5.077, 19.169], [7.149, -0.013, 23.09], [8.899, 7.822, 21.988], [5.277, 7.92, 19.932], [1.897, 3.939, 23.464], [8.904, 9.195, 23.456], [5.286, 5.474, 18.871], [6.258, 1.491, 18.3], [1.899, 7.82, 21.987], [3.101, 9.202, 11.667], [1.311, 0.348, 13.862], [10.361, 0.041, 17.482], [5.397, 1.136, 23.518], [5.399, 2.574, 21.99], [5.403, 7.82, 21.989], [1.893, 6.381, 23.517], [7.15, 9.232, 21.507], [10.645, 5.235, 23.093], [7.046, 9.06, 19.402], [10.458, 2.926, 17.742], [1.9, 2.573, 21.988], [3.647, 5.234, 23.095], [1.928, -0.152, 19.097], [8.898, 1.135, 23.517], [7.151, 3.98, 21.508], [10.68, 1.266, 19.234], [7.402, 8.439, 17.482], [6.382, 8.772, 13.412], [4.336, 4.929, 15.834], [8.639, 3.105, 16.288], [5.43, 6.788, 16.693], [1.144, 8.417, 17.781], [9.536, 0.08, 13.198], [4.522, 7.543, 14.165], [7.154, 3.276, 17.911], [4.218, 6.939, 10.493], [9.631, 1.123, 15.267], [5.073, 2.918, 14.143], [5.148, 0.094, 13.462], [10.126, 4.181, 14.839], [3.482, 7.726, 17.982], [2.481, 8.736, 14.099], [1.471, 4.926, 16.18], [4.831, 5.348, 13.485], [10.614, 6.033, 17.821], [3.182, 1.316, 11.977]]}, "notes_on_the_results": {"known_limit": "Where our DFT code holds a lanthanide's 4f shell in the core, it uses pslibrary's PAW files with an added f projector. That projector was set by agreement with VASP, so a repeat in VASP isn't wholly independent. "}, "run_times": ["melt and quench of 2 cells with the learned potential PET-MAD, 64 runs (163 atoms): 2,333 to 4,987 s each on 4 vCPUs (AMD EPYC, Intel Xeon).", "r²SCAN relaxation in our DFT code, 128 runs (163 atoms): 156 to 1,598 s each on 16 vCPUs (AMD EPYC, Intel Xeon).", "HSE06 single point in our DFT code, 4 runs (163 atoms): 1,265 to 1,348 s each on 16 vCPUs (AMD EPYC, Intel Xeon)."]}